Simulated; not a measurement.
{"formula": "LaNiPdZn", "space_group": "R3m", "property": "orbital make-up of the electronic states", "method": {"name": "r²SCAN, with Löwdin's projections of the states", "program": "our DFT code", "known_error": "In our tests on 61 crystals, our DFT code and VASP agreed within 0.05 eV on a centre and 1 point on a share nine times in ten, but another choice of orbitals often changes a share by 10 to 60% of itself, and typically moves a centre by 0.1 eV, or by 0.3 for an early metal's d and 0.7 for a metal's p."}, "notes": ["Our DFT code projects the states on free atoms' orbitals, made orthogonal by Löwdin's method, and our own script averages over energy, so counts and shares are approximate.", "A shell's centre is the mean energy of the middle 80% of its filled states, over all its element's atoms, and its marks are the means around their 10% and 90% points. Its count includes its share of the bonds, so a formally empty shell has one too.", "In our tests against measurement (in arXiv:1505.05245 and arXiv:2007.11150), r²SCAN put the d states of Zn and Cd 1.6 to 3.2 eV too high.", "Energies are from the Fermi level, and states are counted down to −12 eV, or −17 for La 5d and Zn 3d. A shell may have gaps between its marks, so its centre is a mean and needn't be a level. Weight in a distant band can pull a mark far out, and the centre too.", "Densities of states are of both spins, and are converged to about 5%, except beside narrow peaks and in dips. Those at the Fermi level are averaged over about 0.1 eV, so beside a steep edge they take in its tail.", "The rest of the states lies in shells that aren't named, such as most elements' outer s, or in no orbital, as between the atoms. Most metals' empty p shells aren't projected on, so their neighbours' counts and shares take in part of that weight.", "The d shell of La is wide enough to take in part of the neighbours' states, so its weight in the filled states and at the Fermi level can be too high.", "The f shell of La is empty in the free atom, so its count is mixed in from other states, and its weight in the filled states and at the Fermi level depends much on the projection."], "structure": {"cell": {"a": 4.285, "c": 14.558}, "sites": [["La", "3a", 0, 0, 0], ["Ni", "3a", 0, 0, 0.2007], ["Pd", "3a", 0, 0, 0.7956], ["Zn", "3a", 0, 0, 0.5093]], "relaxed_in": "r²SCAN", "starting_structure": "a calculated one from the Open Quantum Materials Database"}, "values": {"filled_shells": {"La 5d": {"electrons_per_atom": 2.3, "centre_eV": -2.32, "lower_mark_eV": -5.3, "upper_mark_eV": -0.4}, "La 4f": {"electrons_per_atom": 0.2, "centre_eV": -1.97, "lower_mark_eV": -4.2, "upper_mark_eV": -0.4}, "Ni 3d": {"electrons_per_atom": 9.0, "centre_eV": -1.53, "lower_mark_eV": -2.9, "upper_mark_eV": -1.0}, "Pd 4d": {"electrons_per_atom": 9.4, "centre_eV": -3.46, "lower_mark_eV": -4.7, "upper_mark_eV": -1.9}, "Zn 3d": {"electrons_per_atom": 10.0, "centre_eV": -7.3, "lower_mark_eV": -7.5, "upper_mark_eV": -7.0}}, "states_at_the_fermi_level_per_eV_per_atom": 0.49, "mean_states_per_eV_per_atom_in_ranges_from_the_fermi_level": {"−1.5 to 0 eV": 1.17, "−0.3 to 0 eV": 0.47, "0 to 0.3 eV": 0.47, "0 to 1.5 eV": 0.71}, "shares_at_the_fermi_level_percent": {"La 5d": 31, "Ni 3d": 22, "Pd 4d": 8, "La 4f": 3, "Zn 3d": 1, "the rest": 35}, "states_at_the_fermi_level_per_eV_per_atom_of_its_element": {"La 5d": 0.6, "La 4f": 0.066, "Ni 3d": 0.44, "Pd 4d": 0.15, "Zn 3d": 0.015}}, "ground_state": {"method": "r²SCAN", "program": "our DFT code", "energy_above_hull_meV_per_atom": 48, "magnetic_order": "none"}, "notes_on_the_results": {"notes": ["Within 1.5 eV of the Fermi level the density of states, per eV and atom and averaged over about 0.1 eV, is highest (2.52) at −1.15 eV. It stays above half of that from −1.88 to −0.98 eV, which reaches beyond those 1.5 eV. Within 1.5 eV of the Fermi level it is lowest (0.42) at −0.35 eV."]}, "run_times": {"this_property": ["Our DFT code, r²SCAN single point with density of states (4 atoms, 10×10×10 k-mesh, 18×18×18 k-mesh for the density of states): 41 s on 4 vCPUs (AMD EPYC)."]}}